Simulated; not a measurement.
{"formula": "Mn3Ir", "space_group": "P4/mmm", "property": "magnetic ground state among collinear orders", "method": {"name": "r²SCAN", "program": "dft", "known_error": "On metals of V to Ni other than oxides and halides in our tests, it told rightly whether a magnet has a net moment or is an antiferromagnet in 82 of 96, made strong magnets' net moments 14% too large on average, and gave moments to 13 of 22 that have no magnetic order. Its competing phases and elements may have used one too. Put on one zero, their energies agreed within 0.13 meV per atom in nine of ten, but about one magnetic run in fifty ended in another state."}, "notes": ["The moments are spins alone, and a site's is that within a sphere whose radius is about 0.4 of its atom's shortest bond.", "A label such as Mn1 counts that element's sites, in the structure's order.", "The values with spin–orbit coupling rest on a further run, with no atom moved and the spins started along c. All the others leave it out.", "Moments that are too large can reverse the polarisation's sign, as they do in iron.", "In our tests r²SCAN made most magnetic metals' net moments too large, a few by over half. A weak moment can be several times too large, and even a large one may not be real.", "r²SCAN's large moments on Mn made several metals' volumes over 5% too large in our tests."], "caution": "Some of these results are doubtful; see the notes after them.", "structure": {"cell": {"a": 3.859, "c": 3.732}, "sites": [["Mn", "1a", 0, 0, 0], ["Mn", "2e", 0, 0.5, 0.5], ["Ir", "1c", 0.5, 0.5, 0]], "relaxed_in": "r²SCAN", "starting_structure": "a calculated one from the Alexandria database"}, "values": {"magnetic_order": "ferrimagnetic", "kind_of_order_is_decided_in_this_method": true, "net_moment_μB_per_formula_unit": 3.7, "magnetisation_T": 0.78, "site_moments_μB": {"Mn1": -3.74, "Mn2": 3.64, "Ir": 0.14}, "spin_polarisation_at_fermi_level_percent": -37, "with_spin_orbit": {"sizes_of_spin_moments_μB": {"Mn": 3.67}, "net_spin_moment_μB_per_formula_unit": 3.71}, "without_it_on_the_same_k_points": {"sizes_of_spin_moments_μB": {"Mn": 3.68}, "net_spin_moment_μB_per_formula_unit": 3.71}, "list_of_orders": [{"order": "the ground state's order (spins opposed in all of the Mn1–Mn2 pairs at 2.68 Å, none of the Mn2–Mn2 pairs at 2.73 Å and none of the Mn1–Mn1 pairs at 3.73 Å)", "energy_meV_per_magnetic_atom": -431}, {"order": "spins opposed in half of the Mn1–Mn2 pairs at 2.68 Å, all of the Mn2–Mn2 pairs at 2.73 Å and none of the Mn1–Mn1 pairs at 3.73 Å", "energy_meV_per_magnetic_atom": -416}, {"order": "spins opposed in 3/4 of the Mn1–Mn2 pairs at 2.68 Å, half of the Mn2–Mn2 pairs at 2.73 Å and none of the Mn1–Mn1 pairs at 3.73 Å", "energy_meV_per_magnetic_atom": -356}, {"order": "parallel spins", "energy_meV_per_magnetic_atom": 0}]}, "ground_state": {"method": "r²SCAN", "program": "dft", "energy_above_hull_meV_per_atom": 0}, "notes_on_the_results": {"notes": ["By their coarse meshes of k-points, the list's energies can be several meV off.", "The polarisation is averaged over about 0.1 eV, and is negative since it favours the minority spin.", "The crystal's relaxation moved far from the starting structure.", "The crystal's relaxation began in space group Cmmm with 4 atoms in the primitive cell, and ended within 0.03 Å of the higher symmetry of space group P4/mmm.", "Spins are opposed in all of the Mn1–Mn2 pairs at 2.68 Å and in none of the Mn2–Mn2 pairs at 2.73 Å.", "This is the lowest state found from 22 collinear starts. The list's distances and energies, per Mn, are from rougher runs with fewer k-points, on one structure close to the final one. With the two compared states relaxed and with the full k-points, this state lies 318 meV per Mn below parallel spins. The list leaves out further states, from −338 up.", "By our own fit to the orders' energies, the couplings compete. So a non-collinear order, which this search leaves out, is likely to be lower."]}}